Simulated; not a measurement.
{"formula": "Ca2Ir2Zn3Sn", "space_group": "Cm", "property": "Bader charges", "method": {"name": "r²SCAN, with Bader's analysis of the density", "program": "our DFT code", "known_error": "In our tests on over 100 crystals, our DFT code's and VASP's mean charges of an element differed by 0.01 e in the median, and by about 0.3 e at most, in perchlorates, where our DFT code's match a calculation with all the electrons."}, "notes": ["Sites are numbered by element in the order of the structure's list, and are given only where an element's atoms differ by 0.05 e or more.", "A Bader charge is not an oxidation state: in a salt it's usually smaller, and in an alloy it also counts how the atoms share the space.", "Our own script averages the atoms' charges, and gives any maximum of the density on a bond between two like atoms of a non-metal or metalloid to those atoms.", "Electrons between the atoms, as in an electride, count as an atom's unless the density has a maximum there.", "The values leave out spin–orbit coupling."], "structure": {"cell": {"a": 10.443, "b": 4.149, "c": 7.394, "beta": 89.4}, "sites": [["Ca", "2a", 0, 0, 0], ["Ca", "2a", 0.1257, 0, 0.5175], ["Ir", "2a", 0.2787, 0, 0.0182], ["Ir", "2a", 0.8421, 0, 0.5163], ["Zn", "2a", 0.3877, 0, 0.713], ["Zn", "2a", 0.7106, 0, 0.206], ["Zn", "2a", 0.7279, 0, 0.8274], ["Sn", "2a", 0.4184, 0, 0.3173]], "relaxed_in": "r²SCAN", "starting_structure": "a calculated one from the Open Quantum Materials Database"}, "values": {"mean_charges_e": {"Ca": 1.39, "Ir": -1.53, "Zn": 0.06, "Sn": 0.11}, "charges_of_unlike_sites_e": {"Zn1": 0.05, "Zn2": 0.1, "Zn3": 0.01}, "mean_basin_volumes_Å3": {"Ca": 14.1, "Ir": 26.7, "Zn": 18.0, "Sn": 24.5}}, "ground_state": {"method": "r²SCAN", "program": "our DFT code", "energy_above_hull_meV_per_atom": 66, "magnetic_order": "none"}, "run_times": {"this_property": ["Our DFT code, r²SCAN single point with Bader charges (8 atoms, 540 k-points): 26 s on 16 vCPUs (AMD EPYC)."]}}